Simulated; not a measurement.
{"formula": "Y2MgGe2", "space_group": "P4/mbm", "property": "vacancy", "of": {"defect": "Ge vacancy", "charge": 0}, "method": {"name": "r²SCAN supercell, relaxed in a fixed cell", "program": "dft", "known_error": "In 25 pure metals the vacancy's energy was 0.3 eV from the measured one on average and up to 1.1 eV off; no alloy or metallic compound was checked, and of magnetic compounds only two oxides, whose O vacancies were 0.3 and 0.9 eV too high."}, "notes": ["It is in a supercell of 60 atoms that repeats every 10.3 Å.", "Its cell was run without spin, so no moment was looked for.", "In the compound the chemical potential of Ge is at most its element's, and wherever it is lower, the vacancy costs less by as much."], "structure": {"cell": {"a": 7.264, "c": 4.242}, "sites": [["Y", "4g", 0.1781, 0.6781, 0], ["Mg", "2b", 0, 0, 0.5], ["Ge", "4h", 0.3775, 0.8775, 0.5]], "relaxed_in": "r²SCAN", "starting_structure": "a calculated one from the Materials Project"}, "values": {"formation_energy_with_its_atom_put_in_its_element_eV": 2.56, "the_same_with_no_atom_moved_eV": 2.66, "element_as": "Ge (space group Fd-3m)", "change_of_net_moment_muB": null}, "ground_state": {"method": "r²SCAN", "program": "dft", "energy_above_hull_meV_per_atom": 0, "magnetic_order": "none"}, "notes_on_the_results": {"notes": ["Relaxing moves the nearest atoms: 1 Ge by 0.13 Å inwards; 2 Mg by 0.06 Å outwards; 2 Y by 0.05 Å outwards.", "A learned potential (PET-OMat) gave DFT its first guess, and found no other low minimum by pushing the atoms around this vacancy."]}, "run_times": {"this_property": ["The learned potential PET-OMat, relaxations of a supercell with a vacancy (59 atoms, 1 defect position): 20 s on 16 vCPUs (AMD EPYC).", "r²SCAN relaxation in a fixed cell, 2 runs (3×3×3 k-mesh, 4 steps): 50 s (60 atoms) and 57 s (59 atoms) on 16 vCPUs (AMD EPYC).", "r²SCAN single point, 2 runs (10 atoms): 9 s (162 k-points) and 18 s (576 k-points) on 4 vCPUs (AMD EPYC).", "r²SCAN single point, 2 runs (59 atoms): 41 s (3×3×3 k-mesh) and 2.0 min (96 k-points) on 16 vCPUs (AMD EPYC).", "Together these used 79 vCPU-minutes.", "Its runs, timed or not, include those on the perfect crystal, but not any shared ones behind its element's energy."]}}